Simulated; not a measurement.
{"formula": "Sr(BrO3)2·H2O", "space_group": "C2/c", "property": "Seebeck coefficient against doping and temperature", "of": {"carriers": "electrons"}, "method": {"name": "Boltzmann equation at a constant relaxation time, on r²SCAN's bands with spin–orbit coupling", "program": "The DFT code and BoltzTraP2 26.3.1", "known_error": "In our only tests with gaps over 1 eV in r²SCAN, on three oxides and TiCoSb, whose gaps reach 2.2 eV, it fell short of all 14 measured coefficients, typically by a third."}, "notes": ["BoltzTraP2 interpolated the bands from 178 k-points that symmetry leaves distinct, and misses further points near the edges by about 1 meV.", "Each mass is that of one parabolic band with as many electrons and the same conductivity or Seebeck coefficient.", "While one sign of carrier conducts, the coefficient depends on how the relaxation time changes with energy, and not on its length. The second set of values has scattering in proportion to the density of states, which in doped crystals missed measurements by more, nearly always falling short, and sometimes had the wrong sign.", "The highest power factor is sought among the dopings of 10¹⁷ to 10²¹ per cm³ that give the coefficient the carriers' own sign, and leave the Fermi level within 0.5 eV of the gap.", "Doping only moves the Fermi level in the static crystal's bands, which is crude at 10²¹ per cm³. Phonon drag and polarons are left out, and whether the crystal can be so doped or so heated isn't calculated.", "The remaining notes are on the crystal's structure and ground state.", "The gap in r²SCAN is typically 20 to 30% too narrow, by our tests."], "caution": "Some of these results are doubtful; see the notes after them.", "structure": {"cell": {"a": 12.748, "b": 7.612, "c": 8.877, "beta": 132.76}, "sites": [["Sr", "4e", 0, 0.1512, 0.25], ["H", "8f", 0.0331, 0.2511, 0.8645], ["Br", "8f", 0.1931, 0.4748, 0.6978], ["O", "4e", 0, 0.8224, 0.25], ["O", "8f", 0.0953, 0.3407, 0.1051], ["O", "8f", 0.1415, 0.0456, 0.6217], ["O", "8f", 0.1893, 0.4121, 0.5143]], "relaxed_in": "r²SCAN", "starting_structure": "a calculated one from the Materials Project"}, "values": {"net_doping_per_cm3": [1e+18, 1e+19, 1e+20, 1e+21], "seebeck_coefficient_microvolt_per_K": {"300 K": [-638, -440, -245, -74], "600 K": [-710, -512, -314, -125], "900 K": [-748, -550, -352, -158]}, "seebeck_coefficient_with_scattering_by_density_of_states_microvolt_per_K": {"300 K": [-592, -394, -207, -55], "600 K": [-680, -482, -286, -106], "900 K": [-721, -522, -325, -132]}, "seebeck_coefficient_by_axis_microvolt_per_K": {"best conducting": {"300 K": [-647, -449, -255, -87], "600 K": [-724, -526, -328, -138], "900 K": [-761, -562, -364, -168]}, "second": {"300 K": [-627, -429, -233, -47], "600 K": [-682, -484, -285, -87], "900 K": [-716, -517, -319, -123]}, "third": {"300 K": [-580, -382, -188, -39], "600 K": [-661, -463, -267, -99], "900 K": [-744, -547, -352, -196]}}, "conductivity_over_relaxation_time_1e18_per_ohm_m_s": {"300 K": [0.02, 0.2, 2.0, 17], "600 K": [0.018, 0.18, 1.8, 16], "900 K": [0.015, 0.15, 1.5, 14]}, "conductivity_over_relaxation_time_by_axis_1e18_per_ohm_m_s": {"best conducting": {"300 K": [0.038, 0.38, 3.8, 36], "600 K": [0.036, 0.36, 3.6, 35], "900 K": [0.033, 0.33, 3.3, 31]}, "second": {"300 K": [0.022, 0.22, 2.1, 15], "600 K": [0.016, 0.16, 1.6, 12], "900 K": [0.012, 0.12, 1.2, 9.4]}, "third": {"300 K": [0.0017, 0.017, 0.15, 0.65], "600 K": [0.00094, 0.0094, 0.088, 0.57], "900 K": [0.00071, 0.007, 0.068, 0.55]}}, "fermi_level_above_the_conduction_band_bottom_eV": {"300 K": [-0.13, -0.07, 0.0, 0.1], "600 K": [-0.31, -0.19, -0.07, 0.09], "900 K": [-0.52, -0.34, -0.15, 0.06]}, "conductivity_mass_in_electron_masses": {"300 K": [1.4, 1.4, 1.4, 1.6], "600 K": [1.6, 1.6, 1.6, 1.8], "900 K": [1.8, 1.8, 1.9, 2.0]}, "seebeck_mass_in_electron_masses": {"300 K": [3.1, 3.1, 3.0, 2.6], "600 K": [2.7, 2.7, 2.6, 2.4], "900 K": [2.4, 2.4, 2.4, 2.2]}, "highest_power_factor_over_relaxation_time_1e10_W_per_m_K2_s": {"300 K": 14, "600 K": 27, "900 K": 35}, "doping_at_that_power_factor_per_cm3": {"300 K": 3e+20, "600 K": 5e+20, "900 K": 8e+20}, "seebeck_coefficient_at_that_power_factor_microvolt_per_K": {"300 K": -162, "600 K": -173, "900 K": -180}, "gap_of_these_bands_eV": 4.72}, "ground_state": {"method": "r²SCAN", "program": "dft", "energy_above_hull_meV_per_atom": 89, "magnetic_order": "none"}, "notes_on_the_results": {"notes": ["The bands have a gap of 4.72 eV, against a gap of 4.74 eV without spin–orbit coupling.", "Within 0.3 eV of their bottom, the conduction bands have minima at the zone-boundary point k = (0.5, 0.5, 0) (2 valleys) and at the zone-boundary point k = (1, 0, 0) (one valley, 0.29 eV higher). Here k is in the reciprocal axes of the conventional cell. Valleys with a barrier of under 15 meV between them count as one.", "The values without an axis are for grains of all orientations side by side. In so low a symmetry the axes are the conductivity's principal ones, which are found anew at each doping and temperature. It can conduct under 5% as well along the third as it does at best, so the coefficient there is of little use."]}, "run_times": {"this_property": ["r²SCAN+SOC single point with band energies, 2 runs (24 atoms, 3×3×3 k-mesh): 34 s (bands at 39 k-points) and 1.9 min (bands at 179 k-points) on 16 vCPUs (Intel Xeon).", "BoltzTraP2, band interpolation and Boltzmann transport (24 atoms, 24 bands, 178 irreducible k-points): 7 s on 4 vCPUs (Intel Xeon).", "BoltzTraP2, band interpolation and search for valleys (24 atoms, 24 bands, 178 irreducible k-points): 3 s on 4 vCPUs (Intel Xeon).", "Together these used 41 vCPU-minutes."]}}